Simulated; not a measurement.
{"formula": "CaMgMnO4F", "space_group": "C2/c", "property": "magnetic ground state among collinear orders", "method": {"name": "r²SCAN+U (U = 1.7 eV on Mn)", "program": "dft", "known_error": "On oxides and halides with a U in our tests, it told rightly whether a magnet has a net moment or is an antiferromagnet in 158 of 184, missed measured ordered moments by 0.3 μB on average, and gave an order to 10 of 11 that really have none. Its competing phases and elements may have used any of our builds. Put on one zero, their energies agreed within 0.13 meV per atom in nine of ten, but about one magnetic run in fifty ended in another state."}, "notes": ["The moments are spins alone, and a site's is that within a sphere whose radius is about 0.4 of its atom's shortest bond.", "A label such as O2 counts that element's sites, in the structure's order.", "In our tests on oxides, the gap in r²SCAN with a U missed measured ones by 0.5 eV on average, and was about as often too wide as too narrow."], "caution": "Some of these results are doubtful; see the notes after them.", "structure": {"cell": {"a": 6.714, "b": 8.922, "c": 7.041, "beta": 113.38}, "sites": [["Ca", "4e", 0, 0.3329, 0.25], ["Mg", "4a", 0, 0, 0], ["Mn", "4e", 0, 0.6792, 0.25], ["O", "8f", 0.1142, 0.2156, 0.6189], ["O", "8f", 0.1774, 0.439, 0.9209], ["F", "4e", 0, 0.0807, 0.25]], "relaxed_in": "r²SCAN+U (U = 1.7 eV on Mn)", "starting_structure": "a calculated one from the Open Quantum Materials Database"}, "values": {"magnetic_order": "antiferromagnetic", "kind_of_order_is_decided_in_this_method": true, "net_moment_μB_per_formula_unit": 0.0, "site_moments_μB": {"Mn": [1.56, -1.56], "O2": [0.03, -0.03]}, "list_of_orders": [{"order": "the ground state's order (spins opposed in all of the Mn–Mn pairs at 3.98 Å and all at 4.76 Å)", "energy_meV_per_magnetic_atom": -1.5}, {"order": "spins opposed in all of the Mn–Mn pairs at 3.98 Å and half at 4.76 Å", "energy_meV_per_magnetic_atom": -1.4}, {"order": "spins opposed in half of the Mn–Mn pairs at 3.98 Å and half at 4.76 Å", "energy_meV_per_magnetic_atom": -0.7}, {"order": "spins opposed in half of the Mn–Mn pairs at 3.98 Å and all at 4.76 Å", "energy_meV_per_magnetic_atom": -0.7}, {"order": "parallel spins", "energy_meV_per_magnetic_atom": 0}]}, "ground_state": {"method": "r²SCAN+U", "program": "dft", "energy_above_hull_meV_per_atom": 91}, "notes_on_the_results": {"notes": ["By their coarse meshes of k-points, the list's energies can be several meV off.", "Spins are opposed in all of the Mn–Mn pairs at 3.98 Å and in all at 4.76 Å. The spins form alternating (001) layers, 3.2 Å apart.", "This is the lowest state found from 11 collinear starts. The list's distances and energies, per Mn, are from rougher runs with fewer k-points, on the structure relaxed from parallel spins. With the full k-points, and relaxed only where that promised a gain, this state lies 1.5 meV per Mn below parallel spins. Relaxing this order promised next to no gain, so its structure is the one to which the parallel start relaxed. The list leaves out further states, from −0.5 up.", "The electrons with a U may settle in several states, and this is the lowest that a search found in this cell."]}}